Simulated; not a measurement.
{"formula": "CuHg2GaS4", "space_group": "I-4", "property": "orbital make-up of the electronic states", "method": {"name": "r²SCAN, with Löwdin's projections of the states", "program": "our DFT code", "known_error": "In our tests on 61 crystals, our DFT code and VASP agreed within 0.05 eV on a centre and 1 point on a share nine times in ten, but another choice of orbitals often changes a share by 10 to 60% of itself, and typically moves a centre by 0.1 eV, or by 0.3 for an early metal's d and 0.7 for a metal's p."}, "notes": ["Our DFT code projects the states on free atoms' orbitals, made orthogonal by Löwdin's method, and our own script averages over energy, so counts and shares are approximate.", "A shell's centre is the mean energy of the middle 80% of its filled states, over all its element's atoms, and its marks are the means around their 10% and 90% points. Its count includes its share of the bonds, so a formally empty shell has one too.", "Energies are from the valence-band top, and states are counted down to −12 eV, or −17 for Hg 5d, Ga 4s, Ga 4p and S 3p. A shell may have gaps between its marks, so its centre is a mean and needn't be a level. Weight in a distant band can pull a mark far out, and the centre too.", "The shares of the highest filled and the lowest empty state are means over any states that are degenerate with them. Those within 0.3 eV can differ, since a flatter band nearby can outweigh that state.", "These states are calculated without spin–orbit coupling, which would split Hg 5d.", "The remaining notes are on the crystal's structure and ground state.", "The ground state's two gaps alone don't show whether spin–orbit coupling has inverted the bands.", "r²SCAN puts Cu's and Ag's filled d levels too high, so such a compound's gap is typically 0.6 to 1.1 eV too narrow, and can close."], "caution": "Some of these results are doubtful; see the notes after them.", "structure": {"cell": {"a": 5.661, "c": 10.972}, "sites": [["Cu", "2a", 0, 0, 0], ["Hg", "2b", 0, 0, 0.5], ["Hg", "2c", 0, 0.5, 0.25], ["Ga", "2d", 0, 0.5, 0.75], ["S", "8g", 0.2075, 0.2506, 0.8758]], "relaxed_in": "r²SCAN", "starting_structure": "a calculated one from the Alexandria database"}, "values": {"filled_shells": {"Cu 3d": {"electrons_per_atom": 9.7, "centre_eV": -1.51, "lower_mark_eV": -3.4, "upper_mark_eV": -0.5}, "Hg 5d": {"electrons_per_atom": 10.0, "centre_eV": -7.03, "lower_mark_eV": -7.5, "upper_mark_eV": -5.3}, "Ga 4s": {"electrons_per_atom": 1.0, "centre_eV": -8.67, "lower_mark_eV": -14.3, "upper_mark_eV": -4.5}, "Ga 4p": {"electrons_per_atom": 1.7, "centre_eV": null, "lower_mark_eV": null, "upper_mark_eV": -2.4}, "S 3p": {"electrons_per_atom": 4.9, "centre_eV": -3.6, "lower_mark_eV": -6.8, "upper_mark_eV": -1.1}}, "shares_within_0.3_eV_of_the_valence_band_top_percent": {"S 3p": 48, "Cu 3d": 45, "Hg 5d": 3, "Ga 4p": 1, "the rest": 3}, "shares_within_0.3_eV_of_the_conduction_band_bottom_percent": {"S 3p": 21, "Ga 4s": 9, "Cu 3d": 4, "Hg 5d": 1, "the rest": 66}, "shares_of_the_highest_filled_state_percent": {"S 3p": 53, "Cu 3d": 41, "Hg 5d": 3, "the rest": 2}, "shares_of_the_lowest_empty_state_percent": {"Ga 4s": 10, "S 3p": 10, "the rest": 80}}, "ground_state": {"method": "r²SCAN", "program": "our DFT code", "energy_above_hull_meV_per_atom": 17, "magnetic_order": "none"}, "notes_on_the_results": {"notes": ["Part of Ga 4p lies far down, among the s bands, which pull its lower mark down to −13.5 eV, and can pull its centre too, which comes out at −7.30 eV, so neither is given as a value.", "At the conduction-band bottom the band is so light that few k-points lie near it, so the shares within 0.3 eV of it may be off by 10 points.", "The rest of the states lies in shells that aren't named, such as most elements' outer s, or in no orbital, as between the atoms. At the conduction-band bottom it is so large that the named shells are a poor description. Most metals' empty p shells aren't projected on, so their neighbours' counts and shares take in part of that weight."]}, "run_times": {"this_property": ["Our DFT code, r²SCAN single point with density of states (8 atoms, 6×6×6 k-mesh, 11×11×11 k-mesh for the density of states): 31 s on 16 vCPUs (Intel Xeon)."]}}